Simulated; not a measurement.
{"formula": "Na5GeAs3", "space_group": "P2_1/c", "property": "band gap under pressure", "method": {"name": "r²SCAN, from cells of slightly less and more volume with the shape and atoms relaxed, at 0 K", "program": "dft", "known_error": "In our tests of r²SCAN on nine mostly stiff crystals without moments, the gap's dE/d ln V was on average 1.0 eV from the measured one and its dE/dP 7 meV per GPa, though a soft crystal's error per GPa can be many times that."}, "caution": "Some of these results are doubtful; see the notes after them.", "structure": {"cell": {"a": 8.282, "b": 7.527, "c": 15.771, "beta": 121.61}, "sites": [["Na", "4e", 0.0035, 0.1632, 0.0809], ["Na", "4e", 0.0797, 0.0044, 0.7578], ["Na", "4e", 0.2624, 0.5179, 0.0868], ["Na", "4e", 0.3154, 0.6463, 0.7421], ["Na", "4e", 0.4153, 0.0351, 0.0852], ["Ge", "4e", 0.341, 0.1438, 0.4122], ["As", "4e", 0.072, 0.235, 0.9182], ["As", "4e", 0.3427, 0.6903, 0.9329], ["As", "4e", 0.359, 0.2396, 0.2697]], "relaxed_in": "r²SCAN", "starting_structure": "a measured one from the Crystallography Open Database"}, "values": {"gap_slope_with_pressure_meV_per_GPa": -10.7, "gap_slope_with_log_volume_eV": 0.31, "least_direct_gap_slope_with_log_volume_eV": null, "hydrostatic_bulk_modulus_GPa": 29.0}, "ground_state": {"method": "r²SCAN", "program": "dft", "energy_above_hull_meV_per_atom": 0, "band_gap_eV": 1.02, "magnetic_order": "none"}, "notes_on_the_results": {"notes": ["With 2% less and more volume (steps of 0.02 in ln V), and the shape and atoms relaxed, the pressure changes by +0.61 and −0.55 GPa, which is a bulk modulus of 29.0 GPa. Each 1% of volume changes a by 0.25%, b by 0.43% and c by 0.34%, and the angles too.", "The r²SCAN gap changes by −6 meV when squeezed and by +6 meV when stretched, so dE/d ln V is 0.31 eV and dE/dP is −10.7 meV per GPa.", "The least direct gap changes by +39 meV when squeezed and by −57 meV when stretched. Those make no single slope. The squeezed side alone gives a dE/d ln V of −1.97 eV and the stretched side −2.85, and neither counts as a result.", "A slope of under 1 eV in the volume is within the method's error, so even its sign is unsure.", "The remaining notes are on the crystal's structure and ground state.", "At its size, the gap in r²SCAN is typically 20 to 40% too narrow, by our tests, and can be under half the real one."]}, "run_times": {"this_property": ["r²SCAN relaxation in a fixed cell, 9 runs (36 atoms, 48 k-points): from 23 s (3 steps) to 1.7 min (4 steps) on 16 vCPUs, summing to 8.1 min.", "r²SCAN single point with band energies, 3 runs (36 atoms, 18 k-points, bands at 22 k-points): 14 to 30 s each on 16 vCPUs, summing to 70 s.", "Together these used 2.5 vCPU-hours."]}}